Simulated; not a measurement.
{"series": "A free film of Hf0.5Zr0.5O2 with faces that come from the fluorite cube's {110}, 8 layers of cations thick, at its crystal's own lattice, with 1 × (O replaced by 2 Cl) on each face of the cell", "what_changes": "the phase and its face", "about": "These values are gathered from the members' own records, and the series may have further members that aren't given here. A pair of members is compared in the methods that have both. The methods disagree on it if two put it in opposite orders, each by more than any stated margin, and it's otherwise too close to tell if one is within that margin. Signs are counted likewise. A percentage is null where the mean size is within the margin. Agreement between methods doesn't show that they're right.", "quantities": [{"quantity": "the mean surface energy of its two faces, against free HCl and H2O at 0 K, in J/m²", "methods_and_checks": ["Single points, in VASP unless another code is named, on r²SCAN+rVV10 structures that the learned potential PET-MAD searched, at 0 K with static nuclei. One-shot HSE06 is HSE06's energy and levels on r²SCAN+rVV10's orbitals, without self-consistency. It hasn't been checked against measurements. A search with twice the effort, from another seed, found a lower form, by over 0.02 J/m², in 3 of 34 films with an ending or moved ions that keep their phase. The largest gain was 0.09 J/m², or 8% of their mean surface energy. The records give the forms so found, but a film with no such start may have missed as much."], "members": [{"member": "monoclinic (P2₁/c), (-101)", "note": "The bare film that its change counts from lies on another cut of the crystal, so that change includes rearranging the film from one cut to the other.", "r²SCAN+rVV10": 0.682, "r²SCAN": 0.521, "PBEsol": 0.488, "LDA": 0.624, "one-shot HSE06": 0.405}, {"member": "monoclinic (P2₁/c), (011)", "r²SCAN+rVV10": 0.657, "r²SCAN": 0.516, "PBEsol": 0.485, "LDA": 0.589, "one-shot HSE06": 0.419}, {"member": "monoclinic (P2₁/c), (110)", "r²SCAN+rVV10": 0.803, "r²SCAN": 0.662, "PBEsol": 0.6, "LDA": 0.699, "one-shot HSE06": 0.562}, {"member": "polar orthorhombic (Pca2₁), (011)", "note": "A film that we count as having left this phase is 0.08 J/m² lower in r²SCAN+rVV10. Its faces have over 11 μC/cm² of uncancelled charge. The bare film that its change counts from is only metastable, 0.35 J/m² over one that has left the phase, in r²SCAN+rVV10."}, {"member": "polar orthorhombic (Pca2₁), (101)", "note": "A film that we count as having left this phase is 0.20 J/m² lower in r²SCAN+rVV10. Its faces have over 11 μC/cm² of uncancelled charge. Any faces with which it leaves its phase are passed over, so its faces needn't be those that it has at other thicknesses. The bare film that its change counts from is only metastable, 0.21 J/m² over one that has left the phase, in r²SCAN+rVV10."}, {"member": "polar orthorhombic (Pca2₁), (110)", "r²SCAN+rVV10": 0.737, "r²SCAN": 0.583, "PBEsol": 0.539, "LDA": 0.644, "one-shot HSE06": 0.477}, {"member": "tetragonal (P4₂/nmc), (100)", "note": "The bare film that its change counts from is only metastable, 0.30 J/m² over one that has left the phase, in r²SCAN+rVV10.", "r²SCAN+rVV10": 0.662, "r²SCAN": 0.508, "PBEsol": 0.461, "LDA": 0.571, "one-shot HSE06": 0.416}, {"member": "tetragonal (P4₂/nmc), (112)", "note": "A film that we count as having left this phase is 0.15 J/m² lower in r²SCAN+rVV10. Any faces with which it leaves its phase are passed over, so its faces needn't be those that it has at other thicknesses.", "r²SCAN+rVV10": 0.699, "r²SCAN": 0.53, "PBEsol": 0.507, "LDA": 0.653, "one-shot HSE06": 0.419}], "agreement": {"margin": 0.02, "all methods": {"on_each_member's_sign": {"agree": 6, "disagree": 0}, "on_each_pair's_order": {"agree": 7, "disagree": 0, "too_close_to_tell": 8}}, "r²SCAN against r²SCAN+rVV10": {"on_each_member's_sign": {"agree": 6, "disagree": 0}, "on_each_pair's_order": {"agree": 10, "disagree": 0, "too_close_to_tell": 5}, "mean_difference": -0.153, "mean_absolute_difference_as_percent_of_the_mean_size": 21.7, "mean_absolute_difference_in_changes_between_members_as_percent_of_their_mean_size": 20.6}, "PBEsol against r²SCAN+rVV10": {"on_each_member's_sign": {"agree": 6, "disagree": 0}, "on_each_pair's_order": {"agree": 11, "disagree": 0, "too_close_to_tell": 4}, "mean_difference": -0.193, "mean_absolute_difference_as_percent_of_the_mean_size": 27.4, "mean_absolute_difference_in_changes_between_members_as_percent_of_their_mean_size": 19.1}, "LDA against r²SCAN+rVV10": {"on_each_member's_sign": {"agree": 6, "disagree": 0}, "on_each_pair's_order": {"agree": 10, "disagree": 0, "too_close_to_tell": 5}, "mean_difference": -0.0767, "mean_absolute_difference_as_percent_of_the_mean_size": 10.8, "mean_absolute_difference_in_changes_between_members_as_percent_of_their_mean_size": 43.0}, "one-shot HSE06 against r²SCAN+rVV10": {"on_each_member's_sign": {"agree": 6, "disagree": 0}, "on_each_pair's_order": {"agree": 9, "disagree": 0, "too_close_to_tell": 6}, "mean_difference": -0.257, "mean_absolute_difference_as_percent_of_the_mean_size": 36.4, "mean_absolute_difference_in_changes_between_members_as_percent_of_their_mean_size": 34.2}}}, {"quantity": "the film's energy over the compound's usual crystal, against free HCl and H2O at 0 K, in meV per cation", "methods_and_checks": ["Single points, in VASP unless another code is named, on r²SCAN+rVV10 structures that the learned potential PET-MAD searched, at 0 K with static nuclei. One-shot HSE06 is HSE06's energy and levels on r²SCAN+rVV10's orbitals, without self-consistency. It hasn't been checked against measurements. A search with twice the effort, from another seed, found a lower form, by over 0.02 J/m², in 3 of 34 films with an ending or moved ions that keep their phase. The largest gain was 0.09 J/m², or 8% of their mean surface energy. The records give the forms so found, but a film with no such start may have missed as much."], "members": [{"member": "monoclinic (P2₁/c), (-101)", "note": "The bare film that its change counts from lies on another cut of the crystal, so that change includes rearranging the film from one cut to the other.", "r²SCAN+rVV10": 186.5, "r²SCAN": 142.4, "PBEsol": 133.3, "LDA": 170.6, "one-shot HSE06": 110.7}, {"member": "monoclinic (P2₁/c), (011)", "r²SCAN+rVV10": 192.7, "r²SCAN": 151.4, "PBEsol": 142.1, "LDA": 172.9, "one-shot HSE06": 122.9}, {"member": "monoclinic (P2₁/c), (110)", "r²SCAN+rVV10": 239.7, "r²SCAN": 197.6, "PBEsol": 179.1, "LDA": 208.7, "one-shot HSE06": 167.6}, {"member": "polar orthorhombic (Pca2₁), (011)", "note": "A film that we count as having left this phase is 0.08 J/m² lower in r²SCAN+rVV10. Its faces have over 11 μC/cm² of uncancelled charge. The bare film that its change counts from is only metastable, 0.35 J/m² over one that has left the phase, in r²SCAN+rVV10.", "r²SCAN+rVV10": 313.8, "r²SCAN": 281.2, "PBEsol": 263.5, "LDA": 286.0, "one-shot HSE06": 259.8}, {"member": "polar orthorhombic (Pca2₁), (101)", "note": "A film that we count as having left this phase is 0.20 J/m² lower in r²SCAN+rVV10. Its faces have over 11 μC/cm² of uncancelled charge. Any faces with which it leaves its phase are passed over, so its faces needn't be those that it has at other thicknesses. The bare film that its change counts from is only metastable, 0.21 J/m² over one that has left the phase, in r²SCAN+rVV10.", "r²SCAN+rVV10": 314.7, "r²SCAN": 283.0, "PBEsol": 275.3, "LDA": 300.6, "one-shot HSE06": 261.5}, {"member": "polar orthorhombic (Pca2₁), (110)", "r²SCAN+rVV10": 251.0, "r²SCAN": 222.7, "PBEsol": 210.5, "LDA": 228.7, "one-shot HSE06": 203.8}, {"member": "tetragonal (P4₂/nmc), (100)", "note": "The bare film that its change counts from is only metastable, 0.30 J/m² over one that has left the phase, in r²SCAN+rVV10.", "r²SCAN+rVV10": 286.0, "r²SCAN": 260.7, "PBEsol": 240.0, "LDA": 249.6, "one-shot HSE06": 245.9}, {"member": "tetragonal (P4₂/nmc), (112)", "note": "A film that we count as having left this phase is 0.15 J/m² lower in r²SCAN+rVV10. Any faces with which it leaves its phase are passed over, so its faces needn't be those that it has at other thicknesses.", "r²SCAN+rVV10": 294.9, "r²SCAN": 265.6, "PBEsol": 251.6, "LDA": 271.5, "one-shot HSE06": 245.9}], "agreement": {"margin": 3.0, "all methods": {"on_each_member's_sign": {"agree": 8, "disagree": 0}, "on_each_pair's_order": {"agree": 25, "disagree": 0, "too_close_to_tell": 3}}, "r²SCAN against r²SCAN+rVV10": {"on_each_member's_sign": {"agree": 8, "disagree": 0}, "on_each_pair's_order": {"agree": 27, "disagree": 0, "too_close_to_tell": 1}, "mean_difference": -34.3, "mean_absolute_difference_as_percent_of_the_mean_size": 13.2, "mean_absolute_difference_in_changes_between_members_as_percent_of_their_mean_size": 13.9}, "PBEsol against r²SCAN+rVV10": {"on_each_member's_sign": {"agree": 8, "disagree": 0}, "on_each_pair's_order": {"agree": 27, "disagree": 0, "too_close_to_tell": 1}, "mean_difference": -48.0, "mean_absolute_difference_as_percent_of_the_mean_size": 18.5, "mean_absolute_difference_in_changes_between_members_as_percent_of_their_mean_size": 14.0}, "LDA against r²SCAN+rVV10": {"on_each_member's_sign": {"agree": 8, "disagree": 0}, "on_each_pair's_order": {"agree": 26, "disagree": 0, "too_close_to_tell": 2}, "mean_difference": -23.8, "mean_absolute_difference_as_percent_of_the_mean_size": 9.2, "mean_absolute_difference_in_changes_between_members_as_percent_of_their_mean_size": 15.1}, "one-shot HSE06 against r²SCAN+rVV10": {"on_each_member's_sign": {"agree": 8, "disagree": 0}, "on_each_pair's_order": {"agree": 26, "disagree": 0, "too_close_to_tell": 2}, "mean_difference": -57.6, "mean_absolute_difference_as_percent_of_the_mean_size": 22.2, "mean_absolute_difference_in_changes_between_members_as_percent_of_their_mean_size": 25.7}}}, {"quantity": "the film's gap, in eV", "methods_and_checks": ["Single points, in VASP unless another code is named, on r²SCAN+rVV10 structures that the learned potential PET-MAD searched, at 0 K with static nuclei. One-shot HSE06 is HSE06's energy and levels on r²SCAN+rVV10's orbitals, without self-consistency. The crystals' ionisation energies in HSE06, one-shot or self-consistent, against 9 from photoemission on oxides and GaN: 7% off on average (our mark is 10%), and 3 are too large in size; the changes between them are 71% off (mark 50%), and 24 of 27 go the right way. This missed our marks. A search with twice the effort, from another seed, found a lower form, by over 0.02 J/m², in 3 of 34 films with an ending or moved ions that keep their phase. The largest gain was 0.09 J/m², or 8% of their mean surface energy. The records give the forms so found, but a film with no such start may have missed as much. One-shot gaps are wider than self-consistent ones by 10% in TiO2, 32% in CeO2, and within 5% of them in our other compounds that had both."], "members": [{"member": "monoclinic (P2₁/c), (-101)", "note": "The bare film that its change counts from lies on another cut of the crystal, so that change includes rearranging the film from one cut to the other.", "r²SCAN+rVV10": 3.84, "one-shot HSE06": 4.96}, {"member": "monoclinic (P2₁/c), (011)", "r²SCAN+rVV10": 4.22, "one-shot HSE06": 5.34}, {"member": "monoclinic (P2₁/c), (110)", "r²SCAN+rVV10": 3.84, "one-shot HSE06": 4.99}, {"member": "polar orthorhombic (Pca2₁), (011)", "note": "A film that we count as having left this phase is 0.08 J/m² lower in r²SCAN+rVV10. Its faces have over 11 μC/cm² of uncancelled charge. The bare film that its change counts from is only metastable, 0.35 J/m² over one that has left the phase, in r²SCAN+rVV10.", "r²SCAN+rVV10": 3.06, "one-shot HSE06": 4.2}, {"member": "polar orthorhombic (Pca2₁), (101)", "note": "A film that we count as having left this phase is 0.20 J/m² lower in r²SCAN+rVV10. Its faces have over 11 μC/cm² of uncancelled charge. Any faces with which it leaves its phase are passed over, so its faces needn't be those that it has at other thicknesses. The bare film that its change counts from is only metastable, 0.21 J/m² over one that has left the phase, in r²SCAN+rVV10.", "r²SCAN+rVV10": 2.8, "one-shot HSE06": 3.92}, {"member": "polar orthorhombic (Pca2₁), (110)", "r²SCAN+rVV10": 4.07, "one-shot HSE06": 5.22}, {"member": "tetragonal (P4₂/nmc), (100)", "note": "The bare film that its change counts from is only metastable, 0.30 J/m² over one that has left the phase, in r²SCAN+rVV10.", "r²SCAN+rVV10": 3.89, "one-shot HSE06": 5.05}, {"member": "tetragonal (P4₂/nmc), (112)", "note": "A film that we count as having left this phase is 0.15 J/m² lower in r²SCAN+rVV10. Any faces with which it leaves its phase are passed over, so its faces needn't be those that it has at other thicknesses.", "r²SCAN+rVV10": 3.95, "one-shot HSE06": 5.11}], "agreement": {"margin": 0.05, "one-shot HSE06 against r²SCAN+rVV10": {"on_each_member's_sign": {"agree": 8, "disagree": 0}, "on_each_pair's_order": {"agree": 25, "disagree": 0, "too_close_to_tell": 3}, "mean_difference": 1.14, "mean_absolute_difference_as_percent_of_the_mean_size": 30.7, "mean_absolute_difference_in_changes_between_members_as_percent_of_their_mean_size": 3.8}}}, {"quantity": "the crystal's ionisation energy through the film's faces, as their mean, in eV", "methods_and_checks": ["Single points, in VASP unless another code is named, on r²SCAN+rVV10 structures that the learned potential PET-MAD searched, at 0 K with static nuclei. One-shot HSE06 is HSE06's energy and levels on r²SCAN+rVV10's orbitals, without self-consistency. The crystals' ionisation energies in HSE06, one-shot or self-consistent, against 9 from photoemission on oxides and GaN: 7% off on average (our mark is 10%), and 3 are too large in size; the changes between them are 71% off (mark 50%), and 24 of 27 go the right way. This missed our marks. A search with twice the effort, from another seed, found a lower form, by over 0.02 J/m², in 3 of 34 films with an ending or moved ions that keep their phase. The largest gain was 0.09 J/m², or 8% of their mean surface energy. The records give the forms so found, but a film with no such start may have missed as much. One-shot gaps are wider than self-consistent ones by 10% in TiO2, 32% in CeO2, and within 5% of them in our other compounds that had both."], "members": [{"member": "monoclinic (P2₁/c), (-101)", "note": "The bare film that its change counts from lies on another cut of the crystal, so that change includes rearranging the film from one cut to the other.", "r²SCAN+rVV10": 8.99, "one-shot HSE06": 9.72}, {"member": "monoclinic (P2₁/c), (011)", "r²SCAN+rVV10": 8.75, "one-shot HSE06": 9.48}, {"member": "monoclinic (P2₁/c), (110)", "r²SCAN+rVV10": 8.83, "one-shot HSE06": 9.56}, {"member": "polar orthorhombic (Pca2₁), (011)", "note": "A film that we count as having left this phase is 0.08 J/m² lower in r²SCAN+rVV10. Its faces have over 11 μC/cm² of uncancelled charge. The bare film that its change counts from is only metastable, 0.35 J/m² over one that has left the phase, in r²SCAN+rVV10."}, {"member": "polar orthorhombic (Pca2₁), (101)", "note": "A film that we count as having left this phase is 0.20 J/m² lower in r²SCAN+rVV10. Its faces have over 11 μC/cm² of uncancelled charge. Any faces with which it leaves its phase are passed over, so its faces needn't be those that it has at other thicknesses. The bare film that its change counts from is only metastable, 0.21 J/m² over one that has left the phase, in r²SCAN+rVV10."}, {"member": "polar orthorhombic (Pca2₁), (110)", "r²SCAN+rVV10": 8.88, "one-shot HSE06": 9.63}, {"member": "tetragonal (P4₂/nmc), (100)", "note": "The bare film that its change counts from is only metastable, 0.30 J/m² over one that has left the phase, in r²SCAN+rVV10.", "r²SCAN+rVV10": 9.0, "one-shot HSE06": 9.71}, {"member": "tetragonal (P4₂/nmc), (112)", "note": "A film that we count as having left this phase is 0.15 J/m² lower in r²SCAN+rVV10. Any faces with which it leaves its phase are passed over, so its faces needn't be those that it has at other thicknesses.", "r²SCAN+rVV10": 9.26, "one-shot HSE06": 9.97}], "agreement": {"margin": 0.05, "one-shot HSE06 against r²SCAN+rVV10": {"on_each_member's_sign": {"agree": 6, "disagree": 0}, "on_each_pair's_order": {"agree": 13, "disagree": 0, "too_close_to_tell": 2}, "mean_difference": 0.727, "mean_absolute_difference_as_percent_of_the_mean_size": 8.1, "mean_absolute_difference_in_changes_between_members_as_percent_of_their_mean_size": 8.2}}}, {"quantity": "the energy of the change from the bare film, against free HCl and H2O at 0 K, in eV for each (O replaced by 2 Cl)", "methods_and_checks": ["Single points, in VASP unless another code is named, on r²SCAN+rVV10 structures that the learned potential PET-MAD searched, at 0 K with static nuclei. One-shot HSE06 is HSE06's energy and levels on r²SCAN+rVV10's orbitals, without self-consistency. It hasn't been checked against measurements. A search with twice the effort, from another seed, found a lower form, by over 0.02 J/m², in 3 of 34 films with an ending or moved ions that keep their phase. The largest gain was 0.09 J/m², or 8% of their mean surface energy. The records give the forms so found, but a film with no such start may have missed as much."], "members": [{"member": "monoclinic (P2₁/c), (-101)", "note": "The bare film that its change counts from lies on another cut of the crystal, so that change includes rearranging the film from one cut to the other.", "r²SCAN+rVV10": -2.283, "r²SCAN": -2.202, "PBEsol": -2.001, "LDA": -2.086, "one-shot HSE06": -2.207}, {"member": "monoclinic (P2₁/c), (011)", "r²SCAN+rVV10": -2.889, "r²SCAN": -2.698, "PBEsol": -2.52, "LDA": -2.74, "one-shot HSE06": -2.646}, {"member": "monoclinic (P2₁/c), (110)", "r²SCAN+rVV10": -2.387, "r²SCAN": -2.178, "PBEsol": -2.026, "LDA": -2.241, "one-shot HSE06": -2.101}, {"member": "polar orthorhombic (Pca2₁), (011)", "note": "A film that we count as having left this phase is 0.08 J/m² lower in r²SCAN+rVV10. Its faces have over 11 μC/cm² of uncancelled charge. The bare film that its change counts from is only metastable, 0.35 J/m² over one that has left the phase, in r²SCAN+rVV10.", "r²SCAN+rVV10": -2.559, "r²SCAN": -2.346, "PBEsol": -2.198, "LDA": -2.452, "one-shot HSE06": -2.277}, {"member": "polar orthorhombic (Pca2₁), (101)", "note": "A film that we count as having left this phase is 0.20 J/m² lower in r²SCAN+rVV10. Its faces have over 11 μC/cm² of uncancelled charge. Any faces with which it leaves its phase are passed over, so its faces needn't be those that it has at other thicknesses. The bare film that its change counts from is only metastable, 0.21 J/m² over one that has left the phase, in r²SCAN+rVV10.", "r²SCAN+rVV10": -2.862, "r²SCAN": -2.655, "PBEsol": -2.447, "LDA": -2.664, "one-shot HSE06": -2.579}, {"member": "polar orthorhombic (Pca2₁), (110)", "r²SCAN+rVV10": -2.817, "r²SCAN": -2.619, "PBEsol": -2.418, "LDA": -2.62, "one-shot HSE06": -2.562}, {"member": "tetragonal (P4₂/nmc), (100)", "note": "The bare film that its change counts from is only metastable, 0.30 J/m² over one that has left the phase, in r²SCAN+rVV10.", "r²SCAN+rVV10": -2.87, "r²SCAN": -2.635, "PBEsol": -2.521, "LDA": -2.92, "one-shot HSE06": -2.611}], "agreement": {"margin": 0.03, "all methods": {"on_each_member's_sign": {"agree": 7, "disagree": 0}, "on_each_pair's_order": {"agree": 15, "disagree": 2, "too_close_to_tell": 4}}, "r²SCAN against r²SCAN+rVV10": {"on_each_member's_sign": {"agree": 7, "disagree": 0}, "on_each_pair's_order": {"agree": 16, "disagree": 0, "too_close_to_tell": 5}, "mean_difference": 0.191, "mean_absolute_difference_as_percent_of_the_mean_size": 7.1, "mean_absolute_difference_in_changes_between_members_as_percent_of_their_mean_size": 16.7}, "PBEsol against r²SCAN+rVV10": {"on_each_member's_sign": {"agree": 7, "disagree": 0}, "on_each_pair's_order": {"agree": 16, "disagree": 0, "too_close_to_tell": 5}, "mean_difference": 0.362, "mean_absolute_difference_as_percent_of_the_mean_size": 13.6, "mean_absolute_difference_in_changes_between_members_as_percent_of_their_mean_size": 16.4}, "LDA against r²SCAN+rVV10": {"on_each_member's_sign": {"agree": 7, "disagree": 0}, "on_each_pair's_order": {"agree": 18, "disagree": 0, "too_close_to_tell": 3}, "mean_difference": 0.135, "mean_absolute_difference_as_percent_of_the_mean_size": 5.6, "mean_absolute_difference_in_changes_between_members_as_percent_of_their_mean_size": 31.6}, "one-shot HSE06 against r²SCAN+rVV10": {"on_each_member's_sign": {"agree": 7, "disagree": 0}, "on_each_pair's_order": {"agree": 16, "disagree": 1, "too_close_to_tell": 4}, "mean_difference": 0.241, "mean_absolute_difference_as_percent_of_the_mean_size": 9.0, "mean_absolute_difference_in_changes_between_members_as_percent_of_their_mean_size": 23.9}}}, {"quantity": "the mean surface stress, in N/m", "methods_and_checks": ["Single points, in VASP unless another code is named, on r²SCAN+rVV10 structures that the learned potential PET-MAD searched, at 0 K with static nuclei. One-shot HSE06 is HSE06's energy and levels on r²SCAN+rVV10's orbitals, without self-consistency. It hasn't been checked against measurements. A search with twice the effort, from another seed, found a lower form, by over 0.02 J/m², in 3 of 34 films with an ending or moved ions that keep their phase. The largest gain was 0.09 J/m², or 8% of their mean surface energy. The records give the forms so found, but a film with no such start may have missed as much."], "members": [{"member": "monoclinic (P2₁/c), (-101)", "note": "The bare film that its change counts from lies on another cut of the crystal, so that change includes rearranging the film from one cut to the other.", "r²SCAN+rVV10": 1.05}, {"member": "monoclinic (P2₁/c), (011)", "r²SCAN+rVV10": -0.15}, {"member": "monoclinic (P2₁/c), (110)", "r²SCAN+rVV10": -0.5}, {"member": "polar orthorhombic (Pca2₁), (011)", "note": "A film that we count as having left this phase is 0.08 J/m² lower in r²SCAN+rVV10. Its faces have over 11 μC/cm² of uncancelled charge. The bare film that its change counts from is only metastable, 0.35 J/m² over one that has left the phase, in r²SCAN+rVV10."}, {"member": "polar orthorhombic (Pca2₁), (101)", "note": "A film that we count as having left this phase is 0.20 J/m² lower in r²SCAN+rVV10. Its faces have over 11 μC/cm² of uncancelled charge. Any faces with which it leaves its phase are passed over, so its faces needn't be those that it has at other thicknesses. The bare film that its change counts from is only metastable, 0.21 J/m² over one that has left the phase, in r²SCAN+rVV10."}, {"member": "polar orthorhombic (Pca2₁), (110)", "r²SCAN+rVV10": -0.69}, {"member": "tetragonal (P4₂/nmc), (100)", "note": "The bare film that its change counts from is only metastable, 0.30 J/m² over one that has left the phase, in r²SCAN+rVV10.", "r²SCAN+rVV10": 0.33}, {"member": "tetragonal (P4₂/nmc), (112)", "note": "A film that we count as having left this phase is 0.15 J/m² lower in r²SCAN+rVV10. Any faces with which it leaves its phase are passed over, so its faces needn't be those that it has at other thicknesses.", "r²SCAN+rVV10": 0.05}]}, {"quantity": "the vacuum's level beside the polarisation's negative face, over that beside its positive one, in eV", "methods_and_checks": ["Single points, in VASP unless another code is named, on r²SCAN+rVV10 structures that the learned potential PET-MAD searched, at 0 K with static nuclei. One-shot HSE06 is HSE06's energy and levels on r²SCAN+rVV10's orbitals, without self-consistency. It hasn't been checked against measurements. A search with twice the effort, from another seed, found a lower form, by over 0.02 J/m², in 3 of 34 films with an ending or moved ions that keep their phase. The largest gain was 0.09 J/m², or 8% of their mean surface energy. The records give the forms so found, but a film with no such start may have missed as much."], "members": [{"member": "polar orthorhombic (Pca2₁), (011)", "note": "A film that we count as having left this phase is 0.08 J/m² lower in r²SCAN+rVV10. Its faces have over 11 μC/cm² of uncancelled charge. The bare film that its change counts from is only metastable, 0.35 J/m² over one that has left the phase, in r²SCAN+rVV10.", "r²SCAN+rVV10": 1.12, "r²SCAN": 1.12, "PBEsol": 0.99, "LDA": 0.99}, {"member": "polar orthorhombic (Pca2₁), (101)", "note": "A film that we count as having left this phase is 0.20 J/m² lower in r²SCAN+rVV10. Its faces have over 11 μC/cm² of uncancelled charge. Any faces with which it leaves its phase are passed over, so its faces needn't be those that it has at other thicknesses. The bare film that its change counts from is only metastable, 0.21 J/m² over one that has left the phase, in r²SCAN+rVV10.", "r²SCAN+rVV10": 1.8, "r²SCAN": 1.8, "PBEsol": 1.62, "LDA": 1.62}], "agreement": {"margin": 0.05, "all methods": {"on_each_member's_sign": {"agree": 2, "disagree": 0}, "on_each_pair's_order": {"agree": 1, "disagree": 0}}, "r²SCAN against r²SCAN+rVV10": {"on_each_member's_sign": {"agree": 2, "disagree": 0}, "on_each_pair's_order": {"agree": 1, "disagree": 0}, "mean_difference": 0.0, "mean_absolute_difference_as_percent_of_the_mean_size": 0.0, "mean_absolute_difference_in_changes_between_members_as_percent_of_their_mean_size": 0.0}, "PBEsol against r²SCAN+rVV10": {"on_each_member's_sign": {"agree": 2, "disagree": 0}, "on_each_pair's_order": {"agree": 1, "disagree": 0}, "mean_difference": -0.155, "mean_absolute_difference_as_percent_of_the_mean_size": 10.6, "mean_absolute_difference_in_changes_between_members_as_percent_of_their_mean_size": 7.4}, "LDA against r²SCAN+rVV10": {"on_each_member's_sign": {"agree": 2, "disagree": 0}, "on_each_pair's_order": {"agree": 1, "disagree": 0}, "mean_difference": -0.155, "mean_absolute_difference_as_percent_of_the_mean_size": 10.6, "mean_absolute_difference_in_changes_between_members_as_percent_of_their_mean_size": 7.4}}}, {"quantity": "the polar shift in the film's middle, as a percentage of the crystal's", "methods_and_checks": ["Single points, in VASP unless another code is named, on r²SCAN+rVV10 structures that the learned potential PET-MAD searched, at 0 K with static nuclei. One-shot HSE06 is HSE06's energy and levels on r²SCAN+rVV10's orbitals, without self-consistency. It hasn't been checked against measurements. A search with twice the effort, from another seed, found a lower form, by over 0.02 J/m², in 3 of 34 films with an ending or moved ions that keep their phase. The largest gain was 0.09 J/m², or 8% of their mean surface energy. The records give the forms so found, but a film with no such start may have missed as much."], "members": [{"member": "polar orthorhombic (Pca2₁), (011)", "note": "A film that we count as having left this phase is 0.08 J/m² lower in r²SCAN+rVV10. Its faces have over 11 μC/cm² of uncancelled charge. The bare film that its change counts from is only metastable, 0.35 J/m² over one that has left the phase, in r²SCAN+rVV10.", "r²SCAN+rVV10": 51.0}, {"member": "polar orthorhombic (Pca2₁), (101)", "note": "A film that we count as having left this phase is 0.20 J/m² lower in r²SCAN+rVV10. Its faces have over 11 μC/cm² of uncancelled charge. Any faces with which it leaves its phase are passed over, so its faces needn't be those that it has at other thicknesses. The bare film that its change counts from is only metastable, 0.21 J/m² over one that has left the phase, in r²SCAN+rVV10.", "r²SCAN+rVV10": 54.0}, {"member": "polar orthorhombic (Pca2₁), (110)", "r²SCAN+rVV10": 91.0}]}]}